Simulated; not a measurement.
{"formula": "Ca2PtGe3", "space_group": "P6/mmm", "property": "Bader charges", "method": {"name": "r²SCAN, with Bader's analysis of the density", "program": "our DFT code", "known_error": "In our tests on over 100 crystals, our DFT code's and VASP's mean charges of an element differed by 0.01 e in the median, and by about 0.3 e at most, in perchlorates, where our DFT code's match a calculation with all the electrons."}, "notes": ["Sites are numbered by element in the order of the structure's list, and are given only where an element's atoms differ by 0.05 e or more.", "A Bader charge is not an oxidation state: in a salt it's usually smaller, and in an alloy it also counts how the atoms share the space.", "Our own script averages the atoms' charges, and gives any maximum of the density on a bond between two like atoms of a non-metal or metalloid to those atoms.", "Electrons between the atoms, as in an electride, count as an atom's unless the density has a maximum there.", "The values leave out spin–orbit coupling."], "structure": {"cell": {"a": 8.456, "c": 4.23}, "sites": [["Ca", "1a", 0, 0, 0], ["Ca", "3f", 0.5, 0, 0], ["Pt", "2d", "1/3", "2/3", 0.5], ["Ge", "6m", 0.1672, 0.3344, 0.5]], "relaxed_in": "r²SCAN", "starting_structure": "a calculated one from the Open Quantum Materials Database"}, "values": {"mean_charges_e": {"Ca": 1.44, "Pt": -1.3, "Ge": -0.52}, "charges_of_unlike_sites_e": {"Ca1": 1.39, "Ca2": 1.45}, "mean_basin_volumes_Å3": {"Ca": 14.0, "Pt": 29.4, "Ge": 24.5}}, "ground_state": {"method": "r²SCAN", "program": "our DFT code", "energy_above_hull_meV_per_atom": 0, "magnetic_order": "none"}, "run_times": {"this_property": ["Our DFT code, r²SCAN single point with Bader charges (12 atoms, 432 k-points): 33 s on 4 vCPUs (AMD EPYC)."]}}